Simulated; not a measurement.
{"material": "amorphous SiO₂/largely crystalline HfO₂ with an oxide layer of Ti, at 10.9×10¹⁴ cations/cm²", "family": "thinner and thicker dipole layers between amorphous silica and largely crystalline hafnia", "design": {"dopant": "Ti", "codopant": null, "share": 50, "cations": 12}, "added_cations_1e14_per_cm2": {"Ti": 10.88}, "method": "Learned potentials made this structure. NEP89 quenched the two films, and PET-MAD relaxed them, and then, with every mass set to 25 u, melted the middle of the stack at 5000 K, held it at 3200 K for 4.5 ps, cooled it to 1400 K in 9 ps and then to 100 K, and relaxed it. r²SCAN at 500 eV (PAW, Γ point, dipole correction) then relaxed it for up to 12 steps, towards 0.12 eV/Å. Atoms tagged 0 stayed where the potentials put them, and those tagged 2 moved as one body. The undoped stacks' and crystalline oxides' values were calculated beforehand in the DFT code, with the same PAW files. A threshold shift is the vacuum step of a blank, which is the same stack with a layer of HfO₂, less this stack's. The blank's layer has as many cations as this one. What HSE06 adds to the blank is taken from a blank with eight. No cell was tested for whether bonds still join the silica to the hafnia.", "check_against_measurements": "At this dose the method failed its check. With La, Al and Y, mean shifts from the blank were 0.37 V off, where predicting no shift gives 0.29, though the three came out in the measured order. From the stack with no layer, which wasn't the check's zero, they were 0.20 V off. The measured values were interpolated or scaled from other doses, and the other elements and quantities are unchecked at this one. Measured with Ti alone, in other stacks: about +0.25 V for 1 nm of its oxide (Maeng et al., Applied Physics Letters 96, 082905, 2010).", "limits": "There is no silicon channel, gate metal or fixed charge, and the layer was put at the interface by hand. The potentials have no explicit long-range electrostatics. PET-MAD's energies favour large dipoles more than r²SCAN's do, so it probably exaggerates differences between layers. The slab's free faces can set its gap. The melt's height is fixed by an assumed volume for each oxide, which the added thickness mostly repeats.", "note": "This is one small glass. Its step scatters from glass to glass by 0.6 to 1.2 V, depending on the layer, so only the mean of many is a prediction. A state's shares are as the DFT code divides it among the atoms, and another division would give other shares.", "zero_of_the_shifts": "The blank only adds HfO₂ to HfO₂, which should shift nothing, yet its vacuum step lies 0.41 ± 0.05 V from that of the stack with no layer, for an unknown cause. So the zero of these shifts is unsure by about that much, and those from the blank were mostly more negative than the measured ones. This layer's mean shift is negative from the blank and positive from the stack with no layer, so the calculation doesn't show which way it moves a threshold.", "threshold_shift_of_all_cells_V": {"mean": -0.198, "standard_error": 0.073, "cells": 126, "mean_from_the_stack_with_no_layer": 0.211}, "r2SCAN": {"vacuum_step_hafnia_less_silica_eV": -2.562, "slab_gap_eV": 2.945, "highest_filled_state_shares": {"O": 0.96, "Si": 0.02, "Hf": 0.01, "Ti": 0.02}, "lowest_empty_state_shares": {"O": 0.21, "Si": 0.0, "Hf": 0.04, "Ti": 0.75}, "threshold_shift_V": 0.848, "largest_force_left_eV_per_angstrom": 0.092, "dopants": {"Ti": {"effective_coordination_number": 4.59, "oxygen_bond_angstrom": 1.88, "share_of_its_oxygens_on_Si": 0.39, "share_of_its_oxygens_on_Hf": 0.5}}, "Si_O_Si_bridges": 37, "oxygens_on_one_Si": 22, "O_O_bonds": 0}, "structure_from_the_learned_potentials": {"cell_angstrom": [10.5, 10.5, 30.0], "elements": "O Si Si O O Si Si O O Si O O O O O O Si Si O O O O O Si O O O O O Si O O Si Si Si O O O O O Si O Si O O Si O Si O O O O O O Si Si Si O Si O Si O O O O O Si Si Si O O O O O O O Hf O O Hf Hf O Hf O Hf O O Hf O O O Hf O O Hf O Hf O O Hf O O O O Hf O O O Hf Hf O O O Hf O Hf O Hf O O O Hf O Hf O Hf O O O Hf O O Hf O O Hf O Hf O O O Hf O O O O O Ti O O O Ti O Ti O Ti O Ti O Ti O O Ti O O O O Ti Ti O Ti O O O O O Ti Ti O O", "tags": "011101101001001000001100111100000101100011010011010001100011010011011000122121121211212112122221111211222212211222212111211221121211122122112122111111111111111111111111111111111111", "positions_angstrom": [[3.617, 1.126, 7.281], [1.49, 7.155, 11.297], [6.779, 1.503, 10.875], [7.936, 0.846, 9.982], [2.63, 7.328, 5.455], [5.836, 8.12, 14.522], [1.389, 1.594, 10.625], [6.095, 4.151, 5.692], [7.766, 4.882, 15.627], [1.507, 3.139, 6.077], [9.418, 0.23, 5.908], [1.965, 8.039, 9.997], [2.141, 4.634, 5.838], [0.182, 6.115, 5.9], [6.115, 2.76, 10.05], [10.441, 2.784, 5.745], [6.279, 2.517, 5.882], [1.749, 6.162, 6.231], [7.219, 9.412, 6.76], [8.988, 1.961, 7.831], [1.282, 0.202, 11.41], [0.008, 1.564, 9.782], [2.459, 2.173, 5.181], [8.832, 9.543, 6.861], [1.673, 2.911, 11.517], [4.507, 8.577, 10.852], [8.37, 7.248, 10.893], [10.089, 6.463, 14.294], [9.32, 8.074, 6.465], [2.61, 7.685, 8.55], [4.846, 8.746, 6.221], [6.202, 2.205, 7.481], [6.778, 5.261, 6.682], [4.922, 9.656, 11.983], [9.443, 6.507, 6.836], [1.135, 8.184, 12.527], [7.484, 1.967, 12.249], [1.699, 2.822, 7.672], [9.465, 6.393, 8.468], [7.808, 2.2, 5.43], [10.303, 9.36, 17.319], [5.771, 6.281, 10.681], [3.26, 8.761, 5.998], [0.265, 6.259, 10.726], [5.09, 1.649, 5.165], [9.194, 1.832, 6.207], [2.713, 1.525, 9.674], [4.108, 1.876, 16.968], [9.324, 9.931, 8.36], [8.48, 4.858, 10.416], [3.969, 6.852, 8.864], [2.619, 8.9, 7.476], [6.53, 4.688, 8.182], [9.77, 8.866, 18.778], [7.369, 2.052, 13.854], [3.077, 2.262, 8.308], [6.088, 8.315, 7.128], [6.265, 6.781, 6.637], [9.339, 6.213, 10.042], [2.387, 5.935, 11.891], [3.602, 1.123, 5.65], [8.182, 2.975, 17.548], [8.343, 5.433, 6.337], [1.749, 6.509, 7.838], [5.673, 0.392, 11.261], [3.441, 4.147, 20.277], [5.746, 3.326, 8.559], [9.232, 0.927, 9.044], [5.114, 7.483, 9.834], [5.972, 8.356, 8.76], [3.092, 10.142, 5.148], [4.138, 3.494, 8.408], [10.446, 4.165, 15.809], [0.254, 7.952, 22.829], [0.303, 9.703, 24.784], [6.7, 9.703, 21.243], [1.668, 9.701, 23.309], [3.467, 0.369, 17.36], [7.367, 0.6, 14.626], [6.917, 2.695, 23.327], [0.364, 8.096, 20.623], [5.506, 0.95, 22.839], [7.858, 2.544, 19.562], [3.329, 3.024, 17.843], [9.509, 4.446, 24.419], [2.427, 5.522, 17.329], [8.361, 9.699, 24.849], [10.362, 4.484, 20.746], [8.567, 4.508, 19.733], [8.029, 4.444, 23.04], [6.397, 2.679, 21.191], [6.917, 6.196, 23.327], [3.104, 9.7, 24.843], [8.363, 6.199, 24.849], [1.668, 2.7, 23.306], [4.091, 9.57, 20.963], [5.42, 8.102, 20.523], [4.818, 9.145, 18.697], [1.091, 4.226, 19.189], [6.92, 9.697, 23.323], [9.345, 2.637, 21.021], [1.376, 2.682, 21.217], [5.547, 2.695, 24.799], [5.502, 4.444, 22.841], [1.667, 6.202, 23.309], [2.783, 7.952, 23.025], [9.552, 9.452, 13.892], [8.032, 7.947, 23.035], [9.507, 7.948, 24.419], [5.319, 4.53, 20.665], [6.661, 6.126, 21.104], [5.503, 7.94, 22.84], [8.362, 2.694, 24.852], [9.509, 0.948, 24.418], [5.548, 6.193, 24.8], [2.8, 9.931, 19.217], [0.252, 4.45, 22.827], [5.351, 0.752, 20.826], [7.252, 8.108, 19.536], [9.557, 6.562, 20.423], [0.304, 2.701, 24.784], [1.913, 0.48, 15.871], [1.402, 1.109, 19.22], [4.25, 4.449, 24.421], [5.547, 9.697, 24.79], [2.543, 5.886, 19.256], [1.392, 6.141, 21.121], [2.786, 0.949, 23.023], [6.155, 3.865, 18.994], [4.251, 7.948, 24.421], [1.447, 9.823, 21.078], [1.721, 9.147, 14.838], [0.03, 0.958, 20.727], [2.782, 4.453, 23.025], [0.303, 6.199, 24.785], [9.551, 2.353, 16.255], [0.257, 0.955, 22.827], [4.252, 0.948, 24.419], [1.002, 2.121, 16.684], [4.431, 6.405, 19.935], [8.034, 0.947, 23.032], [2.027, 3.925, 16.167], [3.105, 2.7, 24.836], [3.105, 6.202, 24.84], [7.351, 6.105, 17.941], [7.612, 5.258, 13.191], [5.398, 6.567, 14.357], [7.36, 5.84, 11.456], [3.622, 10.182, 12.77], [5.806, 8.868, 13.079], [1.403, 0.993, 14.018], [1.639, 4.374, 12.606], [7.384, 9.698, 17.205], [5.651, 9.993, 17.174], [1.381, 9.649, 17.483], [6.873, 4.492, 17.293], [10.368, 4.317, 12.92], [6.213, 4.894, 14.623], [3.752, 1.39, 19.877], [1.842, 10.088, 12.982], [5.399, 4.558, 16.305], [9.88, 8.311, 16.168], [7.907, 6.312, 19.638], [5.645, 1.453, 16.97], [8.775, 2.685, 14.446], [6.726, 0.769, 19.372], [6.152, 3.09, 14.137], [2.378, 2.688, 19.557], [0.195, 8.169, 14.38], [9.747, 0.236, 16.49], [9.348, 4.87, 14.291], [3.32, 2.099, 15.569], [9.146, 0.934, 19.186], [2.01, 7.922, 19.367], [2.34, 4.335, 14.271], [7.411, 8.144, 14.93], [8.327, 9.639, 15.278], [8.117, 9.828, 19.633], [9.348, 9.686, 21.029], [5.108, 9.032, 15.691]]}, "structure_after_r2SCAN": {"cell_angstrom": [10.5, 10.5, 30.0], "elements": "O Si Si O O Si Si O O Si O O O O O O Si Si O O O O O Si O O O O O Si O O Si Si Si O O O O O Si O Si O O Si O Si O O O O O O Si Si Si O Si O Si O O O O O Si Si Si O O O O O O O Hf O O Hf Hf O Hf O Hf O O Hf O O O Hf O O Hf O Hf O O Hf O O O O Hf O O O Hf Hf O O O Hf O Hf O Hf O O O Hf O Hf O Hf O O O Hf O O Hf O O Hf O Hf O O O Hf O O O O O Ti O O O Ti O Ti O Ti O Ti O Ti O O Ti O O O O Ti Ti O Ti O O O O O Ti Ti O O", "tags": "011101101001001000001100111100000101100011010011010001100011010011011000122121121211212112122221111211222212211222212111211221121211122122112122111111111111111111111111111111111111", "positions_angstrom": [[3.617, 1.126, 7.281], [1.486, 7.222, 11.315], [6.794, 1.528, 10.875], [7.971, 0.872, 10.016], [2.63, 7.328, 5.455], [5.865, 8.2, 14.534], [1.394, 1.619, 10.614], [6.095, 4.151, 5.692], [7.801, 4.981, 15.638], [1.507, 3.139, 6.077], [9.418, 0.23, 5.908], [1.978, 8.065, 10.001], [2.141, 4.634, 5.838], [0.182, 6.115, 5.9], [6.123, 2.775, 10.053], [10.441, 2.784, 5.745], [6.279, 2.517, 5.882], [1.749, 6.162, 6.231], [7.219, 9.412, 6.76], [8.988, 1.961, 7.831], [1.288, 0.237, 11.421], [0.02, 1.568, 9.772], [2.459, 2.173, 5.181], [8.832, 9.543, 6.861], [1.666, 2.945, 11.505], [4.535, 8.567, 10.878], [8.31, 7.275, 10.851], [10.076, 6.579, 14.298], [9.32, 8.074, 6.465], [2.61, 7.685, 8.55], [4.846, 8.746, 6.221], [6.202, 2.205, 7.481], [6.778, 5.261, 6.682], [4.954, 9.676, 11.974], [9.443, 6.507, 6.836], [1.161, 8.258, 12.553], [7.452, 2.023, 12.266], [1.699, 2.822, 7.672], [9.465, 6.393, 8.468], [7.808, 2.2, 5.43], [10.309, 9.496, 17.334], [5.757, 6.258, 10.661], [3.26, 8.761, 5.998], [0.222, 6.369, 10.78], [5.09, 1.649, 5.165], [9.194, 1.832, 6.207], [2.726, 1.535, 9.684], [4.125, 1.986, 16.969], [9.324, 9.931, 8.36], [8.502, 4.886, 10.444], [3.969, 6.852, 8.864], [2.619, 8.9, 7.476], [6.53, 4.688, 8.182], [9.787, 9.003, 18.8], [7.365, 2.136, 13.866], [3.077, 2.262, 8.308], [6.088, 8.315, 7.128], [6.265, 6.781, 6.637], [9.33, 6.25, 10.038], [2.382, 5.993, 11.893], [3.602, 1.123, 5.65], [8.204, 3.104, 17.57], [8.343, 5.433, 6.337], [1.749, 6.509, 7.838], [5.693, 0.404, 11.24], [3.451, 4.287, 20.272], [5.746, 3.326, 8.559], [9.241, 0.928, 9.039], [5.114, 7.484, 9.828], [5.972, 8.356, 8.76], [3.092, 10.142, 5.148], [4.138, 3.494, 8.408], [10.449, 4.274, 15.802], [0.228, 8.098, 22.843], [0.276, 9.849, 24.797], [6.686, 9.848, 21.258], [1.642, 9.847, 23.322], [3.475, 0.49, 17.372], [7.357, 0.693, 14.658], [6.891, 2.84, 23.341], [0.361, 8.233, 20.625], [5.48, 1.095, 22.852], [7.871, 2.689, 19.58], [3.337, 3.135, 17.84], [9.483, 4.591, 24.433], [2.437, 5.645, 17.329], [8.335, 9.845, 24.863], [10.383, 4.632, 20.752], [8.603, 4.656, 19.738], [8.002, 4.59, 23.054], [6.394, 2.828, 21.206], [6.891, 6.341, 23.341], [3.078, 9.845, 24.857], [8.337, 6.344, 24.863], [1.642, 2.846, 23.32], [4.094, 9.706, 20.957], [5.423, 8.238, 20.514], [4.822, 9.261, 18.7], [1.095, 4.358, 19.188], [6.894, 9.842, 23.336], [9.349, 2.784, 21.032], [1.382, 2.829, 21.225], [5.521, 2.84, 24.813], [5.475, 4.59, 22.854], [1.641, 6.347, 23.322], [2.757, 8.098, 23.038], [9.552, 9.577, 13.919], [8.005, 8.092, 23.049], [9.481, 8.093, 24.432], [5.32, 4.677, 20.672], [6.655, 6.269, 21.123], [5.477, 8.086, 22.854], [8.336, 2.84, 24.866], [9.483, 1.094, 24.432], [5.522, 6.339, 24.813], [2.803, 10.06, 19.218], [0.225, 4.596, 22.841], [5.347, 0.901, 20.838], [7.265, 8.243, 19.561], [9.55, 6.706, 20.483], [0.278, 2.846, 24.798], [1.925, 0.603, 15.863], [1.406, 1.248, 19.23], [4.224, 4.594, 24.435], [5.52, 9.843, 24.804], [2.553, 6.023, 19.242], [1.39, 6.275, 21.127], [2.759, 1.095, 23.036], [6.184, 4.028, 19.018], [4.224, 8.094, 24.435], [1.437, 9.961, 21.091], [1.707, 9.253, 14.868], [0.034, 1.107, 20.736], [2.755, 4.599, 23.039], [0.277, 6.344, 24.799], [9.556, 2.487, 16.257], [0.23, 1.1, 22.841], [4.225, 1.093, 24.433], [1.011, 2.236, 16.674], [4.436, 6.54, 19.928], [8.008, 1.093, 23.046], [2.026, 4.039, 16.159], [3.078, 2.846, 24.849], [3.078, 6.348, 24.854], [7.412, 6.258, 17.946], [7.64, 5.328, 13.208], [5.41, 6.652, 14.376], [7.348, 5.86, 11.446], [3.66, 10.211, 12.773], [5.858, 8.93, 13.085], [1.451, 1.087, 14.003], [1.668, 4.415, 12.593], [7.385, 9.808, 17.244], [5.648, 10.092, 17.17], [1.382, 9.792, 17.498], [6.928, 4.642, 17.309], [10.398, 4.411, 12.911], [6.234, 4.979, 14.65], [3.756, 1.525, 19.88], [1.879, 10.155, 12.987], [5.439, 4.679, 16.344], [9.883, 8.432, 16.196], [7.918, 6.44, 19.66], [5.658, 1.552, 16.985], [8.77, 2.781, 14.446], [6.738, 0.914, 19.403], [6.153, 3.178, 14.167], [2.385, 2.827, 19.545], [0.189, 8.284, 14.39], [9.732, 0.363, 16.511], [9.352, 4.972, 14.257], [3.342, 2.203, 15.568], [9.152, 1.073, 19.208], [2.015, 8.054, 19.38], [2.365, 4.399, 14.266], [7.432, 8.227, 14.975], [8.326, 9.743, 15.307], [8.108, 9.969, 19.658], [9.34, 9.83, 21.05], [5.12, 9.115, 15.693]]}, "run_times": ["melt and quench of 2 cells with the learned potential PET-MAD, 64 runs (180 atoms): 2,387 to 5,662 s each on 4 vCPUs (AMD EPYC, Intel Xeon).", "r²SCAN relaxation, 128 runs (180 atoms): 97 to 650 s each on 16 vCPUs (AMD EPYC, Intel Xeon).", "HSE06 single point, 4 runs (180 atoms): 464 to 600 s each on 16 vCPUs (AMD EPYC)."]}